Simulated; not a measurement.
{"formula": "LaCoO3", "space_group": "R-3c", "property": "point defect", "of": {"defect": "Co vacancy"}, "method": {"name": "HSE06 supercell at one k-point, with the atoms held where r²SCAN left them after a search in PBEsol, and corrected for its size", "program": "VASP 6.6.1, with our DFT code for the band gap and the permittivities, and pydefect 0.10.1 for the correction"}, "notes": ["Charges from +1 to −3 were calculated, in a supercell of 80 atoms whose images lie 10.7 Å apart. There, at one mean-value k-point, away from Γ, VASP relaxed 19 defect structures with PBEsol, and then, with r²SCAN, the best at each charge that the defect held. A relaxation stops, often at its first step in the second functional, once it is predicted to gain under 4 meV more in the first or 8 meV in the second, and that gain is counted. One that runs out of steps may have up to 50 meV left. The size correction (after Kumagai and Oba) uses a static permittivity of 28 to 31 by axis.", "The host's Co may turn high-spin beside a defect, which wasn't sought, so lower states may have been missed.", "HSE06 may make the gap of a non-magnetic compound of Co far too wide, as it does pyrite's by over 1 eV, so levels may lie nearer one edge or both than is given.", "The remaining notes are on the crystal's structure and ground state.", "A real form can lie above another if it is made at high pressure or temperature. DFT can also misrank two forms, as r²SCAN puts rutile above anatase, and hcp Co above bcc."], "caution": "Some of these results are doubtful; see the notes after them.", "values": {"host_band_gap_eV": 2.66, "stable_charges": null, "transition_levels": [{"charges": "0/-1", "above_valence_band_eV": null, "below_conduction_band_eV": null}, {"charges": "-1/-3", "above_valence_band_eV": null, "below_conduction_band_eV": null}]}, "structure": {"cell": {"a": 5.423, "c": 12.972}, "sites": [["La", "6a", 0, 0, 0.25], ["Co", "6b", 0, 0, 0], ["O", "18e", 0.4448, 0, 0.25]], "relaxed_in": "r²SCAN", "starting_structure": "a calculated one from the Materials Project"}, "ground_state": {"method": "r²SCAN", "program": "our DFT code", "energy_above_hull_meV_per_atom": 16, "magnetic_order": "none"}, "notes_on_the_results": {"notes": ["The perfect crystal gains by a distortion that a defect or a carrier set off in another calculation, so it is probably unstable at 0 K, and these numbers are for the undistorted form.", "VASP then ran HSE06 on two of the defect's structures and on the perfect cell, with the atoms held. Those are the states that were stable in r²SCAN or might become so, and the hybrid hasn't tested any other charge. The valence-band top is the perfect cell's highest level, moved by r²SCAN's step from its k-point to the true top, and the gap of 2.7 eV is HSE06's by our DFT code.", "The study in r²SCAN has these doubts. At a charge of 0 no state was found that holds the hole tightly, but it may well trap itself on Co, so that charge's energy and levels aren't settled. A separate search, for the crystal's doping limits, found this defect lower, with a formation energy at the valence-band top of 5.87 eV at a charge of −3. So which charges are stable isn't settled, nor is any level or energy that this undercuts. A charge of −2 may be stable too, since there is only a bound on its energy. The hybrid ran only on its structures, so a level beside a charge of 0, −1 and −3 isn't settled here either.", "As the Fermi level rises through the gap, the defect's charge seems to go from 0 to −1, then −3. (0/−1) isn't settled: at a charge of 0, its hole might trap itself in so polar a crystal, and no distortion that would trap it was calculated. (−1/−3) isn't settled: at a charge of −2, not every starting structure settled in the search for a distortion that traps its hole. Whatever that state's energy, the charges −1 and −3 cross 0.43 eV above the valence-band top and 2.22 eV below the conduction-band bottom. The charge of −1 may not be stable at all, since the state at a charge of −2 may lie lower. It isn't known whether the defect can turn positive.", "Counting from the valence-band top, the study from r²SCAN's energies, in the same gap, has (0/−1) not settled; (−1/−3) unsettled at 0.48 eV. Not all of that study's levels are settled.", "At a charge of −3, its 6 nearest O (at first 1.93 Å away) move about 0.1 Å outwards. At a charge of −1, its 6 nearest O (at first 1.93 Å away) move by up to 0.2 Å outwards and 0.3 Å inwards, and two O have formed a bond of 1.50 Å.", "At a charge of −1, HSE06 leaves a force of 1.0 eV/Å, net of any in the perfect cell, on an atom, so that state might gain up to some tenths of an eV by relaxing.", "At a charge of +1 at least one starting structure didn't settle, or rearranged the whole cell, and is left out. At a charge of −1 or above, the vacancy's holes can bond the anions around it in many ways. So further starting structures brought those anions together, or moved one towards the empty site. The most promising new structures, if any, were also relaxed in r²SCAN, and count where it finds them clearly lower. A still lower one isn't ruled out. Not every starting structure settled in the search for a distortion that traps a hole at a charge of −3, so a lower state at a charge of −2 may have been missed.", "The remaining notes are on the crystal's structure and ground state.", "The crystal lies 16 meV per atom above another structure of this formula, one from our own calculations in space group Pnma.", "In r²SCAN, a gap as narrow as this crystal's is often half the real one, or less."], "on_the_method": {"known_error": "This sort of defect wasn't checked systematically, but donors' levels deeper than 0.1 eV were 0.3 eV from measured ones on average, and anion vacancies' 0.5 eV."}}, "run_times": {"this_property": ["Our DFT code, r²SCAN single point (10 atoms, 108 k-points): 6 s on 4 vCPUs (AMD EPYC).", "Our DFT code, HSE06 single point with band energies (10 atoms, 5×5×5 k-mesh, bands at 3 k-points): 55 s on 16 vCPUs (AMD EPYC).", "Our DFT code, r²SCAN single point with band energies (10 atoms, 243 k-points, bands at 4 k-points): 8 s on 4 vCPUs (AMD EPYC).", "Our DFT code, r²SCAN DFPT Γ-point phonons, permittivity and Born charges with their ground state (10 atoms, 7×7×7 k-mesh, further k-points of its own for the field's response): 68 s on 16 vCPUs (AMD EPYC).", "pydefect, finite-size charge corrections, 21 runs: 2 to 6 s each on 4 vCPUs, summing to 71 s.", "Its runs, timed or not, include those on the perfect crystal, and the semilocal search for the defect's structures."]}}